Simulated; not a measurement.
{"formula": "GaAl4", "space_group": "I4/mmm", "property": "optical response and colour of a metal", "method": {"name": "r²SCAN", "program": "dft", "known_error": "In our tests on 21 metals, its reflectance near 633 nm missed the measured one by 4 percentage points in the median, but by 19 to 28 in copper, TiN and AuAl₂, and in an earlier test by 38 in VN."}, "notes": ["The spectrum is that of independent particles, without local fields or spin–orbit coupling. The free electrons' damping isn't calculated, but taken as 0.1 eV. The transitions between bands are smeared by 0.1 eV, and their lifetimes, which would smooth peaks and dips, are left out.", "A reflectance is a flat surface's at normal incidence, and the colour is that of its mirror reflection in daylight. They and ε are means over polarisations. The film is free-standing and has that mean ε, and the sunlight is AM1.5G. The sphere is far smaller than the wavelength, and a value for a range is a mean over photon energy.", "The lowest plasmon is taken as the first energy at which ε₁ rises through zero with an ε₂ under 2, or under 5 if that zero is sharp. The strongest peak of energy loss can lie far higher. Over 8 eV ε₁ often grazes zero, so the plasmon can be many eV wide, and another zero could have counted. Its energy hasn't been tested against measurement."], "values": {"unscreened_plasma_energy_of_free_electrons_eV": 11.66, "least_unscreened_plasma_energy_over_polarisations_eV": 11.5, "polarisation_of_plasmon_and_onset": "none, as they are those of the mean ε", "lowest_plasmon_eV": 15.3, "interband_onset_eV": null, "reflectance_percent": {"450 nm": 92, "550 nm": 90, "633 nm": 89, "650 nm": 88}, "permittivity_at_633_nm": {"ε1": -61, "ε2": 34}, "interband_ε2": {"0.5 eV": 213, "0.75 eV": 68, "1 eV": 32, "1.25 eV": 22, "1.5 eV": 43, "2 eV": 29, "3 eV": 6.3, "5 eV": 1.2}, "plasmonic_quality_−ε1/ε2_at_633_nm": 1.8, "colour_CIELAB": {"L*": 96, "a*": 0, "b*": -1, "C*": 1}, "sunlight_absorbed_by_an_opaque_piece_percent": 9, "daylight_through_a_10_nm_film_percent": 7, "width_of_hyperbolic_range_eV": 0.0, "absorption_of_a_small_sphere_in_water_um2_per_um3": {"400 to 700 nm": 2.3, "700 to 1350 nm": 0.95}, "mean_interband_ε2_from_800_to_2500_nm": 57}, "structure": {"cell": {"a": 2.865, "c": 19.669}, "sites": [["Ga", "2a", 0, 0, 0], ["Al", "4e", 0, 0, 0.2004], ["Al", "4e", 0, 0, 0.3984]], "relaxed_in": "r²SCAN", "starting_structure": "a calculated one from the Alexandria database"}, "ground_state": {"method": "r²SCAN", "program": "dft", "energy_above_hull_meV_per_atom": 37, "magnetic_order": "none"}, "notes_on_the_results": {"notes": ["The free electrons' plasma energy is 11.66 eV (11.7 across c and 11.5 along c). With the transitions between bands, the lowest plasmon lies at 15.30 eV, where the mean ε₁ rises through zero and ε₂, with the free electrons' part, is 0.04.", "Up to 8 eV, the mean ε₂ of the transitions between bands has a local peak of 48 at 1.6 eV. It is already over 1 at 0.3 eV, the lowest energy that is looked at, so no onset is given. A clear window, in which it stays under 1 just above the plasmon, is looked for only where the plasmon lies under 5 eV.", "At 633 nm, depending on the polarisation, it reflects 90% across c and 87% along c, a contrast of 3 points.", "Between 0.5 and 5 eV, a small sphere of it in water absorbs with its most prominent peak at 1.65 eV, where its cross-section for each volume is 1.9 μm² per μm³ and ε is −31 + 39i for the polarisation that absorbs most. By 5 eV that cross-section has risen further, to 19. The sphere's plasmon needs ε₁ near −3.5 and a small ε₂."]}, "run_times": {"this_property": ["r²SCAN single point with independent-particle optics (5 atoms, 675 k-points, 40 bands, k·p interpolation between the k-points): 1.7 min on 4 vCPUs (AMD EPYC)."]}}